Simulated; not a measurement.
{"formula": "RbBa2CeBr8", "space_group": "P2/m", "property": "relaxed structure and formation energy", "method": {"name": "r²SCAN+U (U = 1 eV on Ce)", "program": "dft", "known_error": "On oxides and halides of Ce and uranium in our tests, it missed measured formation enthalpies by 0.04 eV per atom on average."}, "notes": ["DFT took every step of the relaxation. No distortion of lower symmetry was looked for, except any that an order of spins or orbitals brings, so the crystal may be unstable against one.", "The hull is built from a list of measured and predicted phases of these elements, in the same method. Most of those were relaxed by a learned potential and then loosely by DFT, which in a few left the potential's cell as it was.", "The energies of the metals with a U, and of O₂, F₂ and Cl₂, each have a shift that is fitted to measured formation enthalpies.", "A label such as Br1 counts that element's sites, in the structure's order.", "The formation energy is relative to bcc Rb, bcc Ba, Ce's fitted energy and solid Br₂.", "Our list of phases has no other structure of this formula, so none was compared.", "The electrons with a U may settle in several states, and this is the lowest that a search found in this cell. The moment on Ce is the spin alone, without the orbital moment, which opposes the spin and is usually larger.", "In our tests on UO₂, CeO₂ and CeF₃, the gap in r²SCAN+U was about 1 to 3 eV too narrow (against the measured gaps in Chen and Kaltsoyannis, J. Phys. Chem. C 126, 11426, 2022; Lukens et al., Chemical Science, 2023; and Itoh et al., Journal of Luminescence, 2009).", "r²SCAN+U can choose the wrong magnetic order, or give one to a crystal that really has none."], "caution": "Some of these results are doubtful; see the notes after them.", "values": {"formation_energy_eV_per_atom": -2.293, "energy_above_hull_meV_per_atom": 80, "band_gap_eV": 2.13, "gap_is_direct": true, "least_direct_gap_eV": 2.13, "density_g_per_cm3": 3.68, "volume_Å3_per_atom": 42.86, "magnetic_order": "ferromagnetic", "kind_of_order_is_decided_in_this_method": false, "net_moment_μB_per_formula_unit": 1.0, "dimensions_of_bonding": 3, "is_polar": false, "nearest_neighbours_Å": {"Ce–Br": 2.91, "Ba–Br": 3.15, "Rb–Br": 3.3}, "neighbours": {"Rb": "6 Br (2 at 3.30 and 4 at 3.48 Å) [RbBr₆ octahedron, angles 70 to 110°]", "Ba": "6 Br (2 at 3.15, 2 at 3.25 and 2 at 3.32 Å) [BaBr₆ octahedron, angles 76 to 103°]", "Ce": "6 Br (4 at 2.91 and 2 at 2.98 Å) [CeBr₆ octahedron, angles 86 to 94°]", "Br1": "2 Ba at 3.15 Å and 1 Rb at 3.30 Å", "Br2": "1 Ce at 2.98 Å and 2 Ba at 3.32 Å", "Br3": "1 Ce at 2.91 Å, 1 Ba at 3.25 Å and 1 Rb at 3.48 Å"}, "lowest_mixture_of_other_formulas": [{"formula": "BaBr2", "space_group": "Pnma", "share_of_atoms": 0.5, "formation_energy_eV_per_atom": -2.547, "structure_is_from": "the Materials Project"}, {"formula": "Rb2CeBr5", "space_group": "Pnma", "share_of_atoms": 0.333, "formation_energy_eV_per_atom": -2.176, "structure_is_from": "the Materials Project"}, {"formula": "CeBr3", "space_group": "P6_3/m", "share_of_atoms": 0.167, "formation_energy_eV_per_atom": -2.246, "structure_is_from": "the Materials Project"}], "energy_above_that_mixture_meV_per_atom": 80, "lower_form_from_a_second_start": {"space_group": "Pmmm", "cell": {"a": 5.499, "b": 7.654, "c": 10.636}, "sites": [["Rb", "1a", 0, 0, 0], ["Ba", "2t", 0.5, 0.5, 0.2457], ["Ce", "1c", 0, 0, 0.5], ["Br", "2o", 0.5, 0.2576, 0], ["Br", "2p", 0.5, 0.2236, 0.5], ["Br", "4u", 0, 0.2477, 0.2807]]}}, "structure": {"cell": {"a": 7.237, "b": 9.956, "c": 7.139, "beta": 90.71}, "sites": [["Rb", "1a", 0, 0, 0], ["Ba", "2l", 0.5, 0.249, 0.5], ["Ce", "1b", 0, 0.5, 0], ["Br", "2m", 0.254, 0, 0.3868], ["Br", "2n", 0.2382, 0.5, 0.3432], ["Br", "4o", 0.2384, 0.2868, 0.8624]], "relaxed_in": "r²SCAN+U (U = 1 eV on Ce)", "before_relaxation": {"source": "a calculated one from the Alexandria database", "space_group": "P2/m", "cell": {"a": 7.237, "b": 10.002, "c": 7.413, "beta": 90.23}, "sites": [["Rb", "1a", 0, 0, 0], ["Ba", "2l", 0.5, 0.2497, 0.5], ["Ce", "1b", 0, 0.5, 0], ["Br", "2m", 0.2647, 0, 0.3684], ["Br", "2n", 0.2478, 0.5, 0.3243], ["Br", "4o", 0.2292, 0.2886, 0.8485]]}}, "notes_on_the_results": {"notes": ["Through its 6 Br, Ba shares edges with 2 Ba, and corners with 4 Ce. Through its 6 Br, Ce shares corners with 8 Ba. That count leaves out Rb.", "Started from a learned potential's guess instead, DFT relaxes the crystal into another form, with space group Pmmm and 37.31 Å³ per atom, which is 29 meV per atom lower, and which the energy above the hull doesn't count. That form is ferromagnetic, with moments of up to 1.01 μB within atomic spheres.", "Neighbours in that form: Rb has 8 Br (4 at 3.38 and 4 at 3.54 Å) [RbBr₈ cube]. Ba has 8 Br (2 at 3.20, 4 at 3.38 and 2 at 3.43 Å) [BaBr₈ cube]. Ce has 8 Br (4 at 3.01 and 4 at 3.24 Å) [CeBr₈ cube]. Br1 has 2 Ba at 3.20 Å and 2 Rb at 3.38 Å. Br2 has 2 Ce at 3.24 Å and 2 Ba at 3.43 Å. Br3 has 1 Ce at 3.01 Å, 2 Ba at 3.38 Å and 1 Rb at 3.54 Å.", "The other values and the later notes are of the crystal, and not of that form.", "The magnetic order is undecided, since the lowest states are too close to rank with confidence. The spins lie 7.1 Å or more apart and hardly couple, so they would be paramagnetic at all but the lowest temperatures.", "Occupations of the f shells' natural orbitals, out of 1 for each spin, with U = 1 eV on Ce: Ce, majority 1.00, 0.04, 0.03 × 2, 0.01 × 3 and minority 0.02 × 3, 0.01 × 3, 0.00.", "The band gap is direct, at the zone-boundary point k = (0.5, 0.5, 0). Both edges of the gap belong to the majority spin. The valence bands are as high at Γ, to within 0.01 eV. Here k is in the reciprocal axes of the conventional cell."]}, "run_times": {"relaxation_and_ground_state": ["The learned potential PET-MAD, first guess at the structure, which DFT may not use (12 atoms): 13 s on 4 vCPUs (Intel Xeon).", "r²SCAN+U single point, 16 runs (12 atoms): from 22 s (24 k-points, light settings) to 2.9 min (24 k-points, spin-polarised) on 4 vCPUs (Intel Xeon), summing to 16 min.", "r²SCAN+U single point, 14 runs (24 atoms, spin-polarised, light settings): from 16 s to 41 s (both of those: 12 k-points) on 16 vCPUs (Intel Xeon), summing to 5.5 min.", "r²SCAN+U search for the lowest filling of the orbitals, 4 runs (12 atoms, spin-polarised, light settings): from 33 s (4 k-points) to 4.2 min (6 k-points) on 4 vCPUs (Intel Xeon), summing to 9.6 min.", "r²SCAN+U relaxation, 9 runs (spin-polarised): from 18 s (12 atoms, 12 k-points, 3 steps) to 7.9 min (24 atoms, 48 k-points, 2 steps) on 16 vCPUs, summing to 32 min.", "r²SCAN+U single point with band energies, 2 runs (12 atoms, 90 k-points, spin-polarised): 60 s (bands at 35 k-points) and 71 s (bands at 58 k-points) on 16 vCPUs (Intel Xeon).", "Together these used 12 vCPU-hours."]}}